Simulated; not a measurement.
{"formula": "BaNiF5", "space_group": "P2_12_12_1", "property": "a calculation that gave no result", "of": {"calculation": "magnetocrystalline anisotropy", "settings": {"functional": "r2SCAN", "self-consistent": false}}, "method": {"name": "magnetocrystalline anisotropy, for the crystal as relaxed in r²SCAN+U (U = 2.4 eV on Ni)", "program": "dft"}, "notes": ["The remaining notes are on the crystal's structure and ground state.", "In our tests on five chlorides and bromides, the gap in r²SCAN with a U was up to 1.5 eV too narrow. We have tested no fluoride, whose gap may be several eV too narrow.", "r²SCAN+U can choose the wrong magnetic order, or give one to a crystal that really has none."], "structure": {"cell": {"a": 4.801, "b": 5.72, "c": 13.809}, "sites": [["Ba", "4a", 0.2295, 0.1433, 0.1599], ["Ni", "4a", 0.1562, 0.1313, 0.4166], ["F", "4a", 0.0055, 0.8983, 0.4859], ["F", "4a", 0.0451, 0.8737, -0.0009], ["F", "4a", 0.1402, 0.6343, 0.1645], ["F", "4a", 0.1892, 0.1038, 0.8269], ["F", "4a", 0.208, 0.6298, 0.844]], "relaxed_in": "r²SCAN+U (U = 2.4 eV on Ni)", "starting_structure": "a guess, made by putting other elements into another crystal's structure, and relaxing or resizing it with learned potentials"}, "ground_state": {"method": "r²SCAN+U", "program": "dft", "energy_above_hull_meV_per_atom": 0, "magnetic_order": "ferromagnetic"}, "notes_on_the_results": {"notes": ["The anisotropy is not settled, since the spins' response to spin–orbit coupling could not be solved in second variation. Self-consistent runs, which don't need that response, weren't made."]}, "run_times": {"this_calculation": ["r²SCAN single point with force-theorem magnetic anisotropy, stopped by an error (28 atoms, 30 k-points, spin-polarised): 2.4 min on 16 vCPUs (AMD EPYC).", "r²SCAN single point, 2 runs (28 atoms, spin-polarised): 3.0 min (30 k-points) and 3.9 min (36 k-points) on 4 vCPUs (AMD EPYC).", "pymatgen, Ewald sums of magnetic dipoles: 1 s on 4 vCPUs (AMD EPYC).", "Together these used 66 vCPU-minutes."]}}